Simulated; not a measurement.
{"formula": "MgHf3Co8", "space_group": "P3m1", "property": "magnetic ground state among collinear orders", "method": {"name": "r²SCAN", "program": "dft", "known_error": "On metals of V to Ni other than oxides and halides in our tests, it told rightly whether a magnet has a net moment or is an antiferromagnet in 82 of 96, made strong magnets' net moments 14% too large on average, and gave moments to 13 of 22 that have no magnetic order. Its competing phases and elements may have used any of our builds. Put on one zero, their energies agreed within 0.13 meV per atom in nine of ten, but about one magnetic run in fifty ended in another state."}, "notes": ["The moments are spins alone, and a site's is that within a sphere whose radius is about 0.4 of its atom's shortest bond.", "A label such as Hf1 counts that element's sites, in the structure's order.", "The values with spin–orbit coupling rest on a further run, with no atom moved and the spins started along c. All the others leave it out.", "Moments that are too large can reverse the polarisation's sign, as they do in iron.", "r²SCAN puts the magnetic metals Cr, Fe and Co too low in energy beside many of their compounds, so one that has been made can seem unstable, most of all where that element is among its competing phases.", "In our tests r²SCAN made most magnetic metals' net moments too large, a few by over half. A weak moment can be several times too large, and even a large one may not be real."], "caution": "Some of these results are doubtful; see the notes after them.", "structure": {"cell": {"a": 4.831, "c": 8.012}, "sites": [["Mg", "1a", 0, 0, 0], ["Hf", "1a", 0, 0, 0.3673], ["Hf", "1b", "1/3", "2/3", 0.508], ["Hf", "1b", "1/3", "2/3", 0.8858], ["Co", "1c", "2/3", "1/3", 0.4458], ["Co", "1c", "2/3", "1/3", 0.941], ["Co", "3d", 0.4987, 0.5013, 0.1928], ["Co", "3d", 0.8355, 0.1645, 0.6911]], "relaxed_in": "r²SCAN", "starting_structure": "a calculated one from the Alexandria database"}, "values": {"magnetic_order": "ferromagnetic", "kind_of_order_is_decided_in_this_method": true, "net_moment_μB_per_formula_unit": 10.09, "magnetisation_T": 0.73, "site_moments_μB": {"Mg": -0.07, "Hf1": -0.32, "Hf2": -0.28, "Hf3": -0.31, "Co1": 1.52, "Co2": 1.67, "Co3": 1.64, "Co4": 1.52}, "spin_polarisation_at_fermi_level_percent": -46, "with_spin_orbit": {"sizes_of_spin_moments_μB": {"Hf": 0.31, "Co": {"from": 1.5, "to": 1.66}}, "net_spin_moment_μB_per_formula_unit": 9.92}, "without_it_on_the_same_k_points": {"sizes_of_spin_moments_μB": {"Hf": 0.31, "Co": {"from": 1.5, "to": 1.67}}, "net_spin_moment_μB_per_formula_unit": 9.92}, "list_of_orders": [{"order": "parallel spins", "energy_meV_per_magnetic_atom": 0}, {"order": "spins opposed in all of the Co1–Co4 pairs at 2.42 Å, none of the Co2–Co4 pairs at 2.45 Å and none of the Co2–Co3 pairs at 2.46 Å", "energy_meV_per_magnetic_atom": 11.7}, {"order": "spins opposed in none of the Co1–Co4 pairs at 2.42 Å, all of the Co2–Co4 pairs at 2.45 Å and none of the Co2–Co3 pairs at 2.46 Å", "energy_meV_per_magnetic_atom": 29}]}, "ground_state": {"method": "r²SCAN", "program": "dft", "energy_above_hull_meV_per_atom": 26}, "notes_on_the_results": {"notes": ["By their coarse meshes of k-points, the list's energies can be several meV off.", "The polarisation is averaged over about 0.1 eV, and is negative since it favours the minority spin.", "The opposed moments on Hf are too small to count in the order's name, and over 0.5 μB they would make it ferrimagnetic.", "This is the lowest state found from 20 collinear starts. The list's distances and energies, per Co, are from rougher runs with fewer k-points, on the structure relaxed from parallel spins. With the two compared states relaxed and with the full k-points, the best other state lies 9.4 meV per Co higher. The list leaves out further states, from +33 up."]}}